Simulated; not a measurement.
{"formula": "SrZnAl", "space_group": "C2/m", "property": "optical response and colour of a metal", "method": {"name": "r²SCAN", "program": "dft", "known_error": "In our tests on 21 metals, its reflectance near 633 nm missed the measured one by 4 percentage points in the median, but by 19 to 28 in copper, TiN and AuAl₂, and in an earlier test by 38 in VN."}, "notes": ["The spectrum is that of independent particles, without local fields or spin–orbit coupling. The free electrons' damping isn't calculated, but taken as 0.1 eV. The transitions between bands are smeared by 0.1 eV, and their lifetimes, which would smooth peaks and dips, are left out.", "A reflectance is a flat surface's at normal incidence, and the colour is that of its mirror reflection in daylight. They and ε are means over polarisations. The film is free-standing and has that mean ε, and the sunlight is AM1.5G. The sphere is far smaller than the wavelength, and a value for a range is a mean over photon energy. The dip is the lowest clear local minimum from 390 to 750 nm, and its place is only rough.", "The lowest plasmon is taken as the first energy at which ε₁ rises through zero with an ε₂ under 2, or under 5 if that zero is sharp. The strongest peak of energy loss can lie far higher. Over 8 eV ε₁ often grazes zero, so the plasmon can be many eV wide, and another zero could have counted. Its energy hasn't been tested against measurement."], "values": {"unscreened_plasma_energy_of_free_electrons_eV": 3.91, "least_unscreened_plasma_energy_over_polarisations_eV": 3.1, "polarisation_of_plasmon_and_onset": "in the direction in which the crystal conducts best", "lowest_plasmon_eV": 11.53, "interband_onset_eV": null, "reflectance_percent": {"450 nm": 53, "550 nm": 62, "633 nm": 58, "650 nm": 57}, "permittivity_at_633_nm": {"ε1": -1.1, "ε2": 26}, "dip_in_reflectance": {"wavelength_nm": 440, "reflectance_percent": 53}, "interband_ε2": {"0.5 eV": 26, "0.75 eV": 32, "1 eV": 26, "1.25 eV": 22, "1.5 eV": 24, "2 eV": 25, "3 eV": 13, "5 eV": 4.0}, "plasmonic_quality_−ε1/ε2_at_633_nm": 0.04, "colour_CIELAB": {"L*": 82, "a*": -3, "b*": 6, "C*": 7}, "sunlight_absorbed_by_an_opaque_piece_percent": 41, "daylight_through_a_10_nm_film_percent": 22, "width_of_hyperbolic_range_eV": 0.0, "absorption_of_a_small_sphere_in_water_um2_per_um3": {"400 to 700 nm": 17, "700 to 1350 nm": 5.2}, "mean_interband_ε2_from_800_to_2500_nm": 26}, "structure": {"cell": {"a": 10.968, "b": 4.654, "c": 7.791, "beta": 132.57}, "sites": [["Sr", "4i", 0.0512, 0, 0.31], ["Zn", "4i", 0.3266, 0, 0.259], ["Al", "4i", 0.339, 0, 0.9053]], "relaxed_in": "r²SCAN", "starting_structure": "a calculated one, made by putting other elements into a structure from the Materials Project or the Crystallography Open Database and relaxing it with the learned potential PET-OMat"}, "ground_state": {"method": "r²SCAN", "program": "dft", "energy_above_hull_meV_per_atom": 15, "magnetic_order": "none"}, "notes_on_the_results": {"notes": ["The free electrons' plasma energy is 3.91 eV (4.3 along b, 4.2 at 16° from a and 3.1 at 27° from c). The plasmon is given for light polarised in the direction in which the crystal conducts best. With the transitions between bands, the lowest plasmon lies at 11.53 eV, where that polarisation's ε₁ rises through zero and ε₂, with the free electrons' part, is 0.38.", "Up to 8 eV, the mean ε₂ of the transitions between bands has a local peak of 32 at 0.8 eV. For light polarised in the direction in which the crystal conducts best, the ε₂ of the transitions between bands is already over 1 at 0.3 eV, the lowest energy that is looked at, so no onset is given. A clear window, in which it stays under 1 just above the plasmon, is looked for only where the plasmon lies under 5 eV.", "At 633 nm, by axis, ε is −4.4 + 26i along a, −1.6 + 18i along b and 2.7 + 32i perpendicular to the ab plane. Depending on the polarisation, the reflectance runs from 54 to 61%, a contrast of 7 points.", "The absorption of a small sphere of it in water has no strong, clear peak between 0.5 and 5 eV, but rises to 135 μm² per μm³ by 5 eV. The sphere's plasmon needs ε₁ near −3.5 and a small ε₂.", "From 0.60 eV to 1.99 eV, ε₁ is negative for one polarisation and positive for another. But to count as hyperbolic it has to be larger in size than ε₂ in both, and no such range is 0.05 eV wide. Within that stretch it comes nearest at 1.20 eV, where ε is −10 + 26i along b and 16 + 18i at 19° from c."]}, "run_times": {"this_property": ["r²SCAN single point with independent-particle optics (6 atoms, 480 k-points, 52 empty bands): 18 min on 4 vCPUs (AMD EPYC)."]}}